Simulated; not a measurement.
{"material": "amorphous SiO₂/largely crystalline HfO₂ with an oxide layer of 75% Ge and 25% Po", "family": "dipole layers between amorphous silica and largely crystalline hafnia", "design": {"dopant": "Po", "codopant": "Ge", "share": 75}, "added_cations_1e14_per_cm2": {"Ge": 5.44, "Po": 1.81}, "method": "Learned potentials made this structure. NEP89 quenched the two films, and PET-MAD relaxed them, and then, with every mass set to 25 u, melted the middle of the stack at 5000 K, held it at 3200 K for 4.5 ps, cooled it to 1400 K in 9 ps and then to 100 K, and relaxed it. r²SCAN at 500 eV (PAW, Γ point, dipole correction) then relaxed it for up to 12 steps, towards 0.12 eV/Å. Atoms tagged 0 stayed where the potentials put them, and those tagged 2 moved as one body. The undoped stacks' and crystalline oxides' values were calculated beforehand in the DFT code, with the same PAW files. A threshold shift is the vacuum step of a blank, which is the same stack with a layer of HfO₂, less this stack's.", "check_against_measurements": "This method missed its check: for six elements, differences between mean shifts were 0.32 V off, where 0.25 was allowed and predicting no change gives 0.44. That supports a large change's direction, and not its size. The other quantities are unchecked. No measured shift was compared for Ge. No measured shift was compared for Po.", "limits": "There is no silicon channel, gate metal or fixed charge, and the layer was put at the interface by hand. The potentials have no explicit long-range electrostatics. PET-MAD's energies favour large dipoles more than r²SCAN's do, so it probably exaggerates differences between layers. The slab's free faces can set its gap. The melt's height is fixed by an assumed volume for each oxide, which the added thickness mostly repeats.", "note": "This is one small glass. Its step scatters from glass to glass by 0.6 to 1.2 V, depending on the layer, so only the mean of many is a prediction. A state's shares are as the DFT code divides it among the atoms, and another division would give other shares.", "zero_of_the_shifts": "The blank only adds HfO₂ to HfO₂, which should shift nothing, yet its vacuum step lies 0.26 ± 0.05 V from that of the stack with no layer, for an unknown cause. So the zero of these shifts is unsure by about that much, and those from the blank were mostly more negative than the measured ones.", "threshold_shift_of_all_cells_V": {"mean": -0.609, "standard_error": 0.074, "cells": 126, "mean_from_the_stack_with_no_layer": -0.348}, "r2SCAN": {"vacuum_step_hafnia_less_silica_eV": -1.411, "slab_gap_eV": 3.364, "highest_filled_state_shares": {"O": 0.96, "Si": 0.0, "Hf": 0.04, "Po": 0.0, "Ge": 0.0}, "lowest_empty_state_shares": {"O": 0.46, "Si": 0.01, "Hf": 0.05, "Po": 0.46, "Ge": 0.01}, "threshold_shift_V": -0.216, "largest_force_left_eV_per_angstrom": 0.081, "dopants": {"Ge": {"effective_coordination_number": 4.28, "oxygen_bond_angstrom": 1.777, "share_of_its_oxygens_on_Si": 0.24, "share_of_its_oxygens_on_Hf": 0.52}, "Po": {"effective_coordination_number": 3.81, "oxygen_bond_angstrom": 2.104, "share_of_its_oxygens_on_Si": 0.17, "share_of_its_oxygens_on_Hf": 0.33}}, "Si_O_Si_bridges": 44, "oxygens_on_one_Si": 8, "O_O_bonds": 0}, "structure_from_the_learned_potentials": {"cell_angstrom": [10.5, 10.5, 29.0], "elements": "O O O Si O Si Si Si O O O O O O Si O Si Si O O O O O O Si O Si O O Si Si Si O Si O O O Si Si O O O O O O O O Si O O O Si O Si O O O O O O Si O Si O Si O Si O Si O Si O O O O O O O Hf O O O O O O Hf Hf Hf O Hf O Hf O O Hf O O O O O O O O O O Hf O O Hf O O O O Hf O Hf Hf O O O O Hf O Hf O O Hf O O O Hf Hf O O Hf Hf Hf Hf O Hf Hf O O Hf O O Po O Ge O Ge Ge O O O O O Ge Po Ge O O O O O O Ge O", "tags": "101000111111111001111000110001010101111100111011101011100000001001110000112112112122122211111222121211211222112211112222212112211111212222212221111111111111111111111111", "positions_angstrom": [[4.771, 8.195, 11.282], [4.009, 0.845, 5.635], [9.055, 1.417, 13.15], [4.506, 9.771, 5.75], [3.148, 3.468, 6.102], [2.521, 4.906, 6.699], [3.179, 4.954, 9.638], [8.386, 3.049, 8.962], [5.126, 0.078, 12.07], [9.409, 5.95, 11.016], [8.471, 4.422, 15.321], [10.318, 9.807, 11.691], [1.567, 5.086, 9.992], [8.256, 8.127, 12.094], [7.534, 4.546, 13.989], [4.399, 2.02, 7.995], [7.486, 9.611, 5.941], [5.252, 2.738, 9.205], [6.044, 4.142, 14.542], [2.555, 9.831, 11.722], [7.697, 0.088, 11.303], [7.993, 0.663, 5.8], [10.472, 0.589, 6.184], [8.596, 8.468, 5.527], [6.16, 0.341, 10.862], [6.73, 6.392, 10.807], [9.773, 7.464, 6.083], [3.448, 8.718, 5.039], [9.188, 4.302, 8.212], [4.084, 9.356, 12.169], [3.411, 1.947, 6.697], [8.039, 6.549, 11.777], [0.634, 7.739, 5.193], [0.936, 6.828, 13.622], [2.069, 1.305, 7.356], [3.493, 1.699, 14.504], [1.256, 8.411, 13.515], [8.789, 9.394, 11.26], [0.538, 6.174, 10.729], [6.742, 3.338, 8.741], [2.666, 6.396, 5.991], [0.243, 10.16, 8.58], [8.89, 8.866, 9.733], [4.055, 3.606, 9.943], [1.229, 6.207, 12.183], [9.349, 5.873, 6.01], [5.836, 9.902, 9.603], [1.177, 9.715, 12.587], [0.69, 7.622, 9.958], [8.902, 1.745, 8.078], [5.786, 1.821, 10.414], [9.834, 4.478, 6.724], [4.042, 6.079, 10.37], [9.213, 2.756, 12.155], [8.83, 2.749, 10.516], [1.863, 9.152, 6.879], [10.144, 7.732, 7.66], [6.03, 9.548, 5.168], [9.42, 3.087, 5.918], [0.948, 4.583, 6.873], [9.185, 1.55, 6.478], [3.348, 5.159, 8.056], [5.331, 7.027, 10.286], [7.209, 9.273, 7.504], [2.166, 7.961, 5.764], [7.978, 3.588, 12.777], [10.299, 8.619, 8.989], [0.216, 3.298, 12.336], [1.078, 0.036, 7.24], [4.611, 9.432, 7.348], [5.838, 8.989, 8.302], [5.655, 7.423, 8.69], [1.332, 3.007, 15.044], [3.017, 4.073, 19.402], [1.663, 4.36, 23.909], [6.557, 4.916, 17.682], [8.549, 9.287, 17.862], [4.102, 0.851, 23.959], [9.879, 0.78, 18.183], [7.859, 7.53, 15.975], [1.698, 2.613, 21.952], [8.341, 7.792, 19.956], [1.662, 0.86, 23.905], [6.915, 7.854, 23.91], [0.514, 0.868, 20.284], [5.54, 4.354, 22.436], [0.292, 4.357, 22.433], [8.208, 6.103, 23.533], [0.686, 4.353, 20.342], [7.416, 2.434, 19.847], [1.026, 0.455, 13.685], [2.091, 5.918, 19.905], [3.062, 7.788, 20.217], [4.105, 4.353, 23.96], [5.54, 0.852, 22.437], [9.353, 0.856, 23.961], [5.043, 6.655, 14.491], [1.7, 9.605, 21.951], [5.502, 4.851, 20.081], [9.356, 4.355, 23.959], [0.925, 2.132, 18.01], [1.099, 6.296, 18.232], [9.671, 2.608, 22.143], [8.103, 4.277, 19.982], [5.839, 9.273, 15.686], [8.206, 9.603, 23.535], [9.676, 9.608, 22.146], [4.423, 2.603, 22.146], [7.306, 9.53, 19.851], [3.771, 2.19, 17.374], [6.95, 6.105, 21.95], [9.674, 6.105, 22.14], [0.561, 7.839, 20.278], [4.688, 4.253, 18.227], [5.736, 7.949, 20.317], [8.366, 4.368, 17.274], [8.205, 2.605, 23.536], [4.425, 9.602, 22.143], [6.951, 9.599, 21.952], [6.915, 4.357, 23.906], [1.664, 7.854, 23.903], [4.696, 0.814, 18.686], [1.701, 6.102, 21.947], [9.978, 7.742, 18.527], [10.051, 0.924, 16.101], [4.425, 6.103, 22.143], [0.289, 0.858, 22.436], [5.883, 0.74, 20.362], [3.051, 0.984, 19.869], [8.894, 6.026, 18.221], [1.982, 9.607, 19.876], [1.659, 2.593, 19.837], [9.356, 7.853, 23.956], [3.722, 6.296, 18.392], [0.292, 7.854, 22.431], [5.543, 7.852, 22.436], [2.956, 6.102, 23.532], [2.955, 2.604, 23.535], [4.105, 7.852, 23.96], [7.187, 6.012, 19.681], [2.956, 9.601, 23.534], [6.948, 2.603, 21.953], [6.912, 0.854, 23.906], [2.276, 6.508, 16.593], [8.482, 0.672, 19.803], [3.506, 4.453, 13.37], [2.236, 1.482, 16.12], [3.3, 8.105, 16.254], [4.589, 8.232, 15.069], [3.775, 4.916, 16.298], [6.932, 8.711, 16.974], [4.535, 4.996, 14.673], [1.818, 6.105, 14.742], [6.035, 7.503, 17.975], [6.267, 10.085, 18.144], [9.875, 6.753, 14.037], [9.132, 9.459, 14.434], [9.394, 7.921, 15.253], [2.257, 2.825, 13.176], [9.847, 0.546, 14.416], [0.157, 7.718, 16.467], [0.642, 9.616, 18.373], [7.569, 5.967, 13.212], [5.823, 2.57, 18.644], [3.738, 9.435, 18.574], [3.888, 9.015, 13.713], [4.48, 7.838, 19.009], [8.611, 2.506, 18.048]]}, "structure_after_r2SCAN": {"cell_angstrom": [10.5, 10.5, 29.0], "elements": "O O O Si O Si Si Si O O O O O O Si O Si Si O O O O O O Si O Si O O Si Si Si O Si O O O Si Si O O O O O O O O Si O O O Si O Si O O O O O O Si O Si O Si O Si O Si O Si O O O O O O O Hf O O O O O O Hf Hf Hf O Hf O Hf O O Hf O O O O O O O O O O Hf O O Hf O O O O Hf O Hf Hf O O O O Hf O Hf O O Hf O O O Hf Hf O O Hf Hf Hf Hf O Hf Hf O O Hf O O Po O Ge O Ge Ge O O O O O Ge Po Ge O O O O O O Ge O", "tags": "101000111111111001111000110001010101111100111011101011100000001001110000112112112122122211111222121211211222112211112222212112211111212222212221111111111111111111111111", "positions_angstrom": [[4.737, 8.219, 11.258], [4.009, 0.845, 5.635], [9.093, 1.526, 13.071], [4.506, 9.771, 5.75], [3.148, 3.468, 6.102], [2.521, 4.906, 6.699], [3.21, 4.96, 9.638], [8.378, 3.06, 8.94], [5.223, 0.093, 12.06], [9.459, 6.023, 11.008], [8.555, 4.57, 15.274], [10.378, 9.933, 11.586], [1.606, 5.104, 10.002], [8.352, 8.226, 12.098], [7.604, 4.671, 13.959], [4.399, 2.02, 7.995], [7.486, 9.611, 5.941], [5.26, 2.75, 9.18], [6.11, 4.286, 14.507], [2.616, 9.967, 11.631], [7.763, 0.158, 11.228], [7.993, 0.663, 5.8], [10.472, 0.589, 6.184], [8.596, 8.468, 5.527], [6.216, 0.369, 10.828], [6.783, 6.501, 10.814], [9.773, 7.464, 6.083], [3.448, 8.718, 5.039], [9.188, 4.302, 8.212], [4.111, 9.435, 12.113], [3.411, 1.947, 6.697], [8.105, 6.656, 11.761], [0.634, 7.739, 5.193], [1.02, 6.966, 13.561], [2.069, 1.305, 7.356], [3.546, 1.871, 14.367], [1.28, 8.55, 13.393], [8.852, 9.469, 11.213], [0.587, 6.213, 10.716], [6.74, 3.356, 8.702], [2.666, 6.396, 5.991], [0.243, 10.16, 8.58], [8.911, 8.849, 9.719], [4.058, 3.595, 9.942], [1.3, 6.272, 12.156], [9.349, 5.873, 6.01], [5.856, 9.899, 9.604], [1.232, 9.862, 12.486], [0.754, 7.651, 9.929], [8.902, 1.745, 8.078], [5.818, 1.835, 10.374], [9.834, 4.478, 6.724], [4.109, 6.053, 10.369], [9.253, 2.873, 12.107], [8.83, 2.809, 10.49], [1.863, 9.152, 6.879], [10.144, 7.732, 7.66], [6.03, 9.548, 5.168], [9.42, 3.087, 5.918], [0.948, 4.583, 6.873], [9.185, 1.55, 6.478], [3.348, 5.159, 8.056], [5.354, 7.056, 10.29], [7.209, 9.273, 7.504], [2.166, 7.961, 5.764], [8.03, 3.709, 12.748], [10.319, 8.62, 8.978], [0.256, 3.409, 12.282], [1.078, 0.036, 7.24], [4.611, 9.432, 7.348], [5.838, 8.989, 8.302], [5.655, 7.423, 8.69], [1.453, 3.245, 15.0], [3.151, 4.31, 19.278], [1.764, 4.632, 23.764], [6.668, 5.202, 17.582], [8.668, 9.555, 17.728], [4.203, 1.123, 23.814], [9.986, 1.023, 18.075], [7.968, 7.728, 15.909], [1.799, 2.886, 21.808], [8.45, 8.066, 19.822], [1.763, 1.132, 23.761], [7.016, 8.127, 23.765], [0.614, 1.148, 20.129], [5.641, 4.626, 22.291], [0.392, 4.629, 22.289], [8.309, 6.376, 23.389], [0.809, 4.618, 20.195], [7.527, 2.685, 19.72], [1.092, 0.602, 13.58], [2.236, 6.161, 19.788], [3.17, 8.056, 20.074], [4.206, 4.625, 23.815], [5.64, 1.125, 22.292], [9.453, 1.128, 23.817], [5.161, 6.832, 14.376], [1.801, 9.877, 21.807], [5.639, 5.075, 19.987], [9.456, 4.627, 23.814], [1.059, 2.378, 17.848], [1.233, 6.555, 18.135], [9.772, 2.88, 21.999], [8.229, 4.534, 19.784], [5.976, 9.475, 15.51], [8.307, 9.875, 23.39], [9.777, 9.88, 22.001], [4.524, 2.875, 22.001], [7.406, 9.791, 19.709], [3.872, 2.402, 17.208], [7.051, 6.378, 21.805], [9.775, 6.378, 21.995], [0.667, 8.131, 20.149], [4.826, 4.491, 18.115], [5.836, 8.217, 20.184], [8.478, 4.616, 17.223], [8.306, 2.877, 23.392], [4.525, 9.874, 21.999], [7.052, 9.872, 21.808], [7.015, 4.629, 23.761], [1.765, 8.126, 23.758], [4.811, 1.073, 18.543], [1.802, 6.374, 21.802], [10.105, 8.002, 18.403], [10.172, 1.126, 15.985], [4.526, 6.375, 21.998], [0.39, 1.131, 22.291], [5.992, 1.004, 20.215], [3.161, 1.249, 19.722], [9.027, 6.296, 18.104], [2.103, 9.868, 19.74], [1.77, 2.857, 19.689], [9.457, 8.125, 23.811], [3.871, 6.526, 18.301], [0.392, 8.126, 22.286], [5.644, 8.124, 22.292], [3.056, 6.374, 23.387], [3.055, 2.877, 23.39], [4.205, 8.124, 23.815], [7.305, 6.287, 19.556], [3.057, 9.874, 23.389], [7.049, 2.876, 21.808], [7.012, 1.126, 23.761], [2.414, 6.725, 16.508], [8.59, 0.918, 19.695], [3.6, 4.618, 13.277], [2.328, 1.68, 16.021], [3.479, 8.296, 16.2], [4.72, 8.406, 14.966], [3.872, 5.126, 16.204], [7.054, 8.971, 16.841], [4.621, 5.183, 14.577], [1.976, 6.315, 14.66], [6.149, 7.778, 17.853], [6.385, 10.36, 17.974], [9.973, 6.857, 14.014], [9.212, 9.616, 14.349], [9.494, 8.087, 15.166], [2.323, 3.024, 13.119], [9.927, 0.695, 14.327], [0.288, 7.971, 16.355], [0.782, 9.882, 18.23], [7.645, 6.093, 13.201], [5.952, 2.819, 18.491], [3.86, 9.705, 18.437], [3.874, 9.135, 13.663], [4.594, 8.105, 18.867], [8.732, 2.736, 17.943]]}, "run_times": ["melt and quench of 2 cells with the learned potential PET-MAD, 64 runs (168 atoms): 3,401 to 5,595 s each on 4 vCPUs (AMD EPYC, Intel Xeon).", "r²SCAN relaxation, 128 runs (168 atoms): 415 to 2,333 s each on 16 vCPUs (AMD EPYC, Intel Xeon).", "HSE06 single point, 4 runs (168 atoms): 967 to 1,011 s each on 16 vCPUs (AMD EPYC)."]}